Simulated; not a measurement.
{"formula": "Mg4PdPt15", "space_group": "P4/mmm", "property": "optical response and colour of a metal", "method": {"name": "r²SCAN", "program": "dft", "known_error": "In our tests on 21 metals, its reflectance near 633 nm missed the measured one by 4 percentage points in the median, but by 19 to 28 in copper, TiN and AuAl₂, and in an earlier test by 38 in VN."}, "notes": ["The spectrum is that of independent particles, without local fields or spin–orbit coupling. The free electrons' damping isn't calculated, but taken as 0.1 eV. The transitions between bands are smeared by 0.1 eV, and their lifetimes, which would smooth peaks and dips, are left out.", "A reflectance is a flat surface's at normal incidence, and the colour is that of its mirror reflection in daylight. They and ε are means over polarisations. The film is free-standing and has that mean ε, and the sunlight is AM1.5G. The sphere is far smaller than the wavelength, and a value for a range is a mean over photon energy.", "The lowest plasmon is taken as the first energy at which ε₁ rises through zero with an ε₂ under 2, or under 5 if that zero is sharp. The strongest peak of energy loss can lie far higher. Over 8 eV ε₁ often grazes zero, so the plasmon can be many eV wide, and another zero could have counted. Its energy hasn't been tested against measurement."], "structure": {"cell": {"a": 3.921, "c": 19.705}, "sites": [["Mg", "2g", 0, 0, 0.2006], ["Mg", "2g", 0, 0, 0.4003], ["Pd", "1a", 0, 0, 0], ["Pt", "1c", 0.5, 0.5, 0], ["Pt", "2e", 0, 0.5, 0.5], ["Pt", "2h", 0.5, 0.5, 0.2003], ["Pt", "2h", 0.5, 0.5, 0.3998], ["Pt", "4i", 0, 0.5, 0.101], ["Pt", "4i", 0, 0.5, 0.3002]], "relaxed_in": "r²SCAN", "starting_structure": "a calculated one from the Alexandria database"}, "values": {"unscreened_plasma_energy_of_free_electrons_eV": 5.05, "least_unscreened_plasma_energy_over_polarisations_eV": 4.58, "polarisation_of_plasmon_and_onset": "across c", "lowest_plasmon_eV": 20.98, "interband_onset_eV": null, "reflectance_percent": {"450 nm": 63, "550 nm": 66, "633 nm": 70, "650 nm": 70}, "permittivity_at_633_nm": {"ε1": -14, "ε2": 22}, "interband_ε2": {"0.5 eV": 90, "0.75 eV": 82, "1 eV": 58, "1.25 eV": 39, "1.5 eV": 32, "2 eV": 21, "3 eV": 12, "5 eV": 4.7}, "plasmonic_quality_−ε1/ε2_at_633_nm": 0.66, "colour_CIELAB": {"L*": 85, "a*": 1, "b*": 3, "C*": 3}, "sunlight_absorbed_by_an_opaque_piece_percent": 28, "daylight_through_a_10_nm_film_percent": 20, "width_of_hyperbolic_range_eV": 0.0, "absorption_of_a_small_sphere_in_water_um2_per_um3": {"400 to 700 nm": 14, "700 to 1350 nm": 3.0}, "mean_interband_ε2_from_800_to_2500_nm": 58}, "ground_state": {"method": "r²SCAN", "program": "dft", "energy_above_hull_meV_per_atom": 0, "magnetic_order": "none"}, "notes_on_the_results": {"notes": ["The free electrons' plasma energy is 5.05 eV (5.3 across c and 4.6 along c). The plasmon is given for light polarised across c, where the crystal conducts best. That polarisation's ε₁ first rises through zero at 7.38 eV, but with an ε₂ of 3.7 that is too damped to count as a plasmon. With such a loss a zero counts only if its width is under a fifth of its energy, and this one's width is 6.20 eV. The lowest zero that is sharp, or has little loss, is the plasmon at 20.98 eV.", "For light polarised across c, the ε₂ of the transitions between bands is already over 1 at 0.3 eV, the lowest energy that is looked at, so no onset is given. A clear window, in which it stays under 1 just above the plasmon, is looked for only where the plasmon lies under 5 eV.", "The absorption of a small sphere of it in water has no strong, clear peak between 0.5 and 5 eV, but rises to 95 μm² per μm³ by 5 eV. The sphere's plasmon needs ε₁ near −3.5 and a small ε₂."]}, "run_times": {"this_property": ["r²SCAN single point with independent-particle optics (20 atoms, 256 k-points, 128-point k-mesh for the optics, 340 bands, k·p interpolation between the k-points): 3.2 min on 4 vCPUs (AMD EPYC)."]}}